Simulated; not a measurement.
{"fragment": "Ir(PF3)", "formula": "IrPF3", "covered_by": "P*, 16 in the cell, or 10.2 a nm²", "face": "IrSi(011)", "about": "Part of a network of reactions for the thermal atomic layer deposition of IrSi on itself. The slab was cut from the crystal at rev-vdW-DF2's lattice (a = 5.556, b = 3.295, c = 6.265 Å), and is 7.4 Å thick, with its lowest 50% of atoms held and Si outermost. In rev-vdW-DF2 it had the lowest surface energy, by only 1 to 3%, of 38 endings of 9 low-index faces that aren't polar, each in its smallest cell, at chemical potentials midway between those of the film's equilibria with its two neighbouring solids. In rev-vdW-DF2's tests of this slab with Cl, CO and an adatom, a finer k-mesh than the energies' moved an energy of adsorption by up to 0.03 eV (1.6%), and more held layers by 0.07 eV (4.1%), where the percentages are of those energies' mean size.", "method": "Plane-wave PAW DFT in our DFT code. rev-vdW-DF2 made the structures and vibrations, from starts that learned potentials proposed, and r²SCAN+rVV10, optB88-vdW and RPBE are single points on those structures. optB88-vdW is close kin to rev-vdW-DF2, so their agreement shows little. RPBE has no dispersion, so it binds large fragments too weakly, to the slab and to each other. A star marks what is adsorbed. Energies are electronic, with no zero-point energy unless they say so. PET-MAD ran with D3 dispersion. The slab is Ir48Si48, with its lowest 48 atoms held, in a cell of 1.57 nm² by 25 Å, with a dipole correction. Its k-mesh is 2×2 shifted for structures and 2×2 shifted for energies, which are extrapolated from a Gaussian smearing of 0.2 eV. Each energy had a search for lower electronic states. rev-vdW-DF2's also tested for a magnet, and the other methods have spin only where it found one. In a bond or a structure the slab's atoms are marked (s) and the layer's (l), and z is from the slab's highest atom under the layer alone. Atoms count as bonded within 1.22 times the sum of their covalent radii plus 0.1 Å, and hollows of different stacking aren't told apart. Wavenumbers are with the slab held still, so by the reduced mass the stretch of a bond to one of its atoms is too low, by up to about half where that atom is much the lighter. The layer is held still too, so the stretch of a heavy atom's bond to one of its light atoms can be several times too low. The layer serves as the surface. Its atoms stay near their places in the lowest arrangement found in which all touch the slab, and none of the slab's moves by over about 1.8 Å. Each energy is taken against that layer alone. Whatever the equation names is added to the whole layer. Whether such a layer would form, or last at a process's temperature, isn't tested here.", "the_layer_alone_in_rev-vdW-DF2": {"copies_by_their_bonds": {"P to 2 Ir": 8, "P to 1 Si": 8}, "contacts_of_bonding_length_between_copies": {"P–P": 16}}, "known_errors": ["Against 9 binding energies of H, O and small molecules on Ru, Rh and Ir, derived from measurements, the mean absolute error was 0.33 eV (29% of the mean size) in rev-vdW-DF2, 0.49 (43%) in r²SCAN+rVV10, 0.33 (29%) in optB88-vdW and 0.29 (25%) in RPBE. In rev-vdW-DF2, all of them were too strong. RPBE's error is mostly that of NH₃ and two alkanes, which it binds too weakly or not at all. In rev-vdW-DF2, 7 differences between them of over 0.2 eV (0.61 on average) were 25% off, and 100% had the right sign. So rev-vdW-DF2 missed our pass mark (0.2 eV and 25%, with differences under 50% off and 85% right in sign). Trends between faces are barely tested. No measured case had a halogen, a precursor or a large ligand, or was on Mo or a compound.", "In all 26 whole reactions that were checked against tabulated enthalpies (of metal halides, carbonyls and RuO₄), all four methods put the way from the gaseous precursor to the film too far uphill, by a mean 1.6 to 1.9 eV a molecule (47% to 57% of the mean size). Their spread doesn't show this error, and how it's shared among the steps is unknown.", "That check is of clean faces. Among spectators only two values were checked, water's binding among O on Ru and CO's barrier to burning among O on Rh (with 0.44 of a layer, against the measured 0.5), and the mean absolute error was 0.18 eV (20% of the mean size) in rev-vdW-DF2, 0.33 (37%) in r²SCAN+rVV10, 0.18 (21%) in optB88-vdW and 0.27 (30%) in RPBE. These are too few for a pass.", "A lower arrangement may exist. A fragment that is no step's reactant has seldom had such a start.", "Of 161 random states and tops on covered faces, a search twice as long from another seed found one lower by over 0.1 eV for 29 (18%), by 1.12 eV at most, and only a higher one for 25. It found one for 1 of the 2 that had none.", "In 14 random cases with no spin in the narrower cells, VASP's r²SCAN+rVV10 gave the saddles' heights over their two ends within 0.008 eV of this program's on average (1.0% of their mean size), and 0.04 eV at worst."], "search": "The learned potential PET-MAD relaxed 112 starts, and then 96 changes to the lowest. Another learned potential relaxed the lowest again, with more starts. DFT relaxed 4 of the proposed structures.", "reaction": "Ir(solid) + 3 HF(g) + PH3(g) → Ir(PF3)* + 3 H2(g)", "its_energy_eV": {"covered": {"rev-vdW-DF2": -2.78, "r²SCAN+rVV10": -3.17, "optB88-vdW": -2.91, "RPBE": -1.84, "range": "1.33 eV, 50% of their mean size (0.39 eV without RPBE)", "signs": "agree"}, "clean": {"rev-vdW-DF2": -2.41, "r²SCAN+rVV10": -2.76, "optB88-vdW": -2.58, "RPBE": -1.65}}, "rise_from_the_clean_face_eV": {"rev-vdW-DF2": -0.37, "r²SCAN+rVV10": -0.41, "optB88-vdW": -0.33, "RPBE": -0.19, "range": "0.22 eV, 68% of their mean size (0.08 eV without RPBE)", "signs": "agree"}, "in_rev-vdW-DF2": {"bonded": "Ir to 2 Ir and 3 P and 1 Si", "bonded_on_the_clean_face": "Ir to 4 Ir and 2 Si", "bonds_to_the_slab_Å": {"Ir1–P(l)": [2.27, 2.41, 2.62], "Ir1–Si(s)": [2.44], "Ir1–Ir(s)": [2.85, 2.95]}, "own_bonds_Å": {"Ir1–P3": 2.18, "F2–P3": 1.59, "P3–F4": 1.58, "P3–F5": 1.58}, "bader_charge_e": -0.42, "bader_charges_e": {"Ir1": -0.47, "F2": -0.8, "P3": 2.44, "F4": -0.8, "F5": -0.79}, "work_function_eV": {"the_layer_alone": 4.91, "with_it": 5.18}, "wavenumbers_cm-1": "32 52 68 95 128 142 198 213 254 350 355 500 799 818 826", "structure_Å": "Ir1 0.00 0.00 1.52; F2 -2.17 -0.34 3.97; P3 -0.69 0.09 3.58; F4 -0.68 1.47 4.34; F5 0.05 -0.77 4.68; Ir(s) -0.99 -1.13 -1.01; Ir(s) 0.54 1.43 -0.88; Si(s) -1.79 1.21 0.38; P(l) 2.15 0.95 0.98; P(l) 2.40 -0.85 2.15; P(l) -0.27 -2.19 1.00"}, "run_times": ["a search for a fragment's layers with the learned potential PET-MAD (124 atoms): 3,946 s on 16 vCPUs (AMD EPYC).", "anneals by molecular dynamics, and relaxations with a learned potential, and not DFT (112 atoms): 99 s on one shared H100.", "relaxations with a learned potential, and not DFT, 2 runs (112 to 117 atoms): 1 to 27 s each on one shared H100.", "rev-vdW-DF2 relaxation of a slab in our DFT code, 9 runs (112 to 117 atoms): 118 to 374 s each on 16 vCPUs (AMD EPYC, Intel Xeon).", "rev-vdW-DF2 single point on a slab in our DFT code, with a search for lower electronic states, 5 runs (112 to 117 atoms): 65 to 718 s each on 16 vCPUs (AMD EPYC, Intel Xeon).", "a search for a fragment's poses with the learned potential PET-MAD (117 atoms): 1,096 s on 16 vCPUs (AMD EPYC).", "r²SCAN+rVV10 single point on a slab in our DFT code, with a search for lower electronic states, 2 runs (112 to 117 atoms): 183 to 570 s each on 16 vCPUs (Intel Xeon).", "optB88-vdW single point on a slab in our DFT code, with a search for lower electronic states, 2 runs (112 to 117 atoms): 65 to 79 s each on 16 vCPUs (AMD EPYC, Intel Xeon).", "RPBE single point on a slab in our DFT code, with a search for lower electronic states, 2 runs (112 to 117 atoms): 37 to 88 s each on 16 vCPUs (AMD EPYC, Intel Xeon).", "rev-vdW-DF2 force constants of an adsorbate by finite differences in our DFT code (117 atoms): 1,343 s on 16 vCPUs (Intel Xeon)."]}